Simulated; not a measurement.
{"formula": "SiC", "space_group": "F-43m", "property": "relaxed structure and ground state", "method": {"name": "rev-vdW-DF2", "program": "VASP 6.6.1", "in_general": "The crystal is relaxed with density functional theory in VASP, a plane-wave PAW code, using rev-vdW-DF2, a nonlocal van der Waals functional, with spin. DFT starts from a learned potential's guess (PET-MAD or PET-OMat) where that lies near the starting structure, and from the starting structure too where the guess goes far. A few collinear magnetic orders are tried wherever a moment survives, and the relaxation keeps the starting symmetry unless such an order lowers it. All this is at 0 K, for perfectly ordered crystals, without zero-point energy, spin–orbit coupling or a Hubbard U. VASP gives the energies, forces and stresses, and our own optimiser moves the atoms and the cell, with the stress corrected for the finite cutoff."}, "values": {"volume_Å3_per_atom": 10.45, "density_g_per_cm3": 3.19, "formation_energy_eV_per_atom": -0.263, "band_gap_eV": 1.41, "least_direct_gap_eV": 4.57, "magnetic_order": "none"}, "structure": {"cell": {"a": 4.373}, "sites": [["Si", "4a", 0, 0, 0], ["C", "4c", 0.25, 0.25, 0.25]], "relaxed_in": "rev-vdW-DF2", "starting_structure": "a measured one from the Crystallography Open Database", "before_relaxation": {"space_group": "F-43m", "cell": {"a": 4.358}, "sites": [["Si", "4a", 0, 0, 0], ["C", "4c", 0.25, 0.25, 0.25]]}}, "measured": ["Measured at an unlisted temperature: a = 4.358 Å (Burdick and Owen, Journal of the American Chemical Society, 1918; COD 1011031). Cells that old were often given in kX units, and so may be 0.2% too short. The relaxed volume is 1.0% larger."], "notes_on_the_results": {"notes": ["Relaxed SiC: space group F-43m, 2 atoms in the primitive cell, 10.45 Å³ per atom, 3.19 g/cm³", "Neighbours: Si has 4 C at 1.89 Å [SiC₄ tetrahedron]. C has 4 Si at 1.89 Å. The shortest Si–Si distance is 3.09 Å.", "Formation energy: −0.263 eV per atom, from Si (space group Fd-3m) and graphite (space group P6_3/mmc).", "Magnetism: no moments survive from a start with parallel spins.", "Band gap (rev-vdW-DF2): 1.41 eV, indirect, from Γ to X. The least direct gap is 4.57 eV, at X."]}, "run_times": {"this_calculation": ["VASP, rev-vdW-DF2 single point, 2 runs (2 atoms): 7 s (6×6×6 k-mesh, spin-polarised, light settings) and 8 s (10×10×10 k-mesh) on 16 vCPUs.", "The learned potential PET-OMat, finite-difference Hessian to precondition DFT's relaxation (2 atoms): 13 s on 4 vCPUs (AMD EPYC).", "VASP, rev-vdW-DF2 relaxation (2 atoms, 6×6×6 k-mesh, 3 steps): 16 s on 16 vCPUs (Intel Xeon).", "VASP, rev-vdW-DF2 single point with band energies (2 atoms, 432 k-points, bands at 157 k-points): 19 s on 16 vCPUs (AMD EPYC).", "Together these used 14 vCPU-minutes."]}}